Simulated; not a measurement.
{"formula": "PbBi2S4", "space_group": "Pnma", "property": "relaxed structure and ground state", "method": {"name": "r²SCAN0", "program": "dft", "in_general": "The crystal is relaxed with density functional theory in a plane-wave PAW code, using r²SCAN0, a hybrid of r²SCAN with a quarter of exact exchange, with spin. DFT starts from a learned potential's guess (PET-MAD or PET-OMat) where that lies near the starting structure, and from the starting structure too where the guess goes far. A few collinear magnetic orders are tried wherever a moment survives, and the relaxation keeps the starting symmetry unless such an order lowers it. All this is at 0 K, for perfectly ordered crystals, without zero-point energy, spin–orbit coupling, a Hubbard U or long-range dispersion forces. Here r²SCAN relaxes each crystal first and searches its magnetic orders. r²SCAN0 then relaxes it again on a coarser k-mesh, and its energy is corrected to the usual mesh by the change that r²SCAN shows between the two. In HSE06, where we tested it, that leaves an error of about 2 meV per atom in an insulator, and up to 20 in a metal. Where both functionals give a crystal no moments and a gap of over 0.15 eV, and r²SCAN shows that the coarser mesh displaces its structure, that is corrected in the same way.", "caveats": ["Here k is in the reciprocal axes of the conventional cell. r²SCAN0 is meant for wide gaps. In our tests, those that it put under 5 eV were 0.8 eV too wide on average.", "Spin–orbit coupling, which is left out, may narrow this gap. In our tests on 266 insulators with bismuth, pooled over methods from PBE and r²SCAN to hybrids and G₀W₀, it took 0.45 eV off the gap in the median, and up to 1.7."]}, "structure": {"cell": {"a": 12.205, "b": 4.033, "c": 14.707}, "sites": [["Pb", "4c", 0.2284, 0.25, 0.1653], ["Bi", "4c", 0.0757, 0.25, 0.8976], ["Bi", "4c", 0.0716, 0.25, 0.3902], ["S", "4c", 0.0062, 0.25, 0.213], ["S", "4c", 0.0708, 0.25, 0.587], ["S", "4c", 0.2744, 0.25, 0.8063], ["S", "4c", 0.3622, 0.25, 0.5214]], "relaxed_in": "r²SCAN0", "starting_structure": "a measured one from the Crystallography Open Database", "before_relaxation": {"space_group": "Pnma", "cell": {"a": 11.802, "b": 4.076, "c": 14.569}, "sites": [["Pb", "4c", 0.2467, 0.25, 0.1526], ["Bi", "4c", 0.0681, 0.25, 0.8906], ["Bi", "4c", 0.1019, 0.25, 0.4053], ["S", "4c", 0.0174, 0.25, 0.2117], ["S", "4c", 0.0532, 0.25, 0.5931], ["S", "4c", 0.2587, 0.25, 0.7972], ["S", "4c", 0.3356, 0.25, 0.5161]]}}, "values": {"volume_Å3_per_atom": 25.85, "density_g_per_cm3": 6.91, "formation_energy_eV_per_atom": -0.46, "band_gap_eV": 2.27, "least_direct_gap_eV": 2.47, "magnetic_order": "none"}, "measured": ["Measured at an unlisted temperature: a = 11.802 Å, b = 4.076 Å and c = 14.569 Å (Olsen et al., Physics and Chemistry of Minerals, 2007; COD 9010916). The relaxed volume is 3.3% larger. In the measured cell, the relaxed fractional coordinates put the farthest atom 0.42 Å from its measured place."], "notes_on_the_results": {"notes": ["Relaxed PbBi₂S₄: space group Pnma, 28 atoms in the primitive cell, 25.85 Å³ per atom, 6.91 g/cm³", "Neighbours: Pb has 7 S at 2.80 to 3.38 Å [1 more S at 3.83 Å]. Bi1 has 6 S at 2.77 to 2.87 Å [BiS₆ octahedron, angles 85 to 94°]. Bi2 has 6 S at 2.68 to 3.02 Å [BiS₆ octahedron, uneven bonds, angles 78 to 114°]. S1 has 3 Bi (1 at 2.73 and 2 at 2.78 Å) and 1 Pb at 2.80 Å. S2 has 3 Bi (2 at 2.68 and 1 at 2.89 Å) and 2 Pb at 3.38 Å. S3 has 3 Bi (1 at 2.77 and 2 at 3.02 Å) and 2 Pb at 2.89 Å. S4 has 3 Bi (2 at 2.82 and 1 at 2.87 Å) and 2 Pb at 3.13 Å. The shortest Pb–Bi distance is 3.82 Å.", "DFT ends in this structure both from the starting structure and from a learned potential's guess. Those two relaxations were in r²SCAN, from whose result r²SCAN0 went on.", "Formation energy: −0.460 eV per atom, from fcc Pb (space group Fm-3m), rhombohedral Bi (space group R-3m) and orthorhombic S₈ (space group Fddd).", "Magnetism: no moments.", "r²SCAN had relaxed the crystal to 26.08 Å³ per atom.", "Band gap (r²SCAN0): 2.27 eV, indirect, from a point near k = (0, 0.45, 0) to Γ. The least direct gap is 2.47 eV, at a point near k = (0, 0, 0.33). Spin–orbit coupling, which is left out, may narrow this gap. In our tests on 266 insulators with bismuth, pooled over methods from PBE and r²SCAN to hybrids and G₀W₀, it took 0.45 eV off the gap in the median, and up to 1.7. On this structure r²SCAN's gap is 1.26 eV, and its least direct gap is 1.47 eV. Here k is in the reciprocal axes of the conventional cell. r²SCAN0 is meant for wide gaps. In our tests, those that it put under 5 eV were 0.8 eV too wide on average."]}, "run_times": {"this_calculation": ["The learned potential PET-MAD, first guess at the structure, which DFT may not use (28 atoms): 10 s on 4 vCPUs (AMD EPYC).", "r²SCAN single point, 3 runs (28 atoms): from 14 s (10 k-points) to 98 s (12 k-points, spin-polarised) on 4 vCPUs, summing to 3.4 min.", "r²SCAN single point, 2 runs (28 atoms): 12 s (81 k-points) and 13 s (64 k-points) on 16 vCPUs (AMD EPYC).", "r²SCAN relaxation, 2 runs (28 atoms, 12 k-points): 20 s (9 steps) and 36 s (11 steps) on 16 vCPUs (AMD EPYC).", "r²SCAN0 relaxation (28 atoms, 10 k-points, 6 steps): 68 s on 32 vCPUs (AMD EPYC).", "r²SCAN single point with band energies, 3 runs (28 atoms, 12 k-points): from 9 s (bands at 29 k-points) to 23 s (bands at 45 k-points) on 16 vCPUs, summing to 42 s.", "r²SCAN0 single point with band energies (28 atoms, 12 k-points, bands at 5 k-points): 80 s on 32 vCPUs (Intel Xeon).", "Together these used 2.1 vCPU-hours."]}}